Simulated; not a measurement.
{"material": "amorphous SiO₂/largely crystalline HfO₂ with an oxide layer of 75% La and 25% Tc", "family": "dipole layers between amorphous silica and largely crystalline hafnia", "design": {"dopant": "La", "codopant": "Tc", "share": 25}, "added_cations_1e14_per_cm2": {"La": 5.44, "Tc": 1.81}, "method": "Learned potentials made this structure. NEP89 quenched the two films, and PET-MAD relaxed them, and then, with every mass set to 25 u, melted the middle of the stack at 5000 K, held it at 3200 K for 4.5 ps, cooled it to 1400 K in 9 ps and then to 100 K, and relaxed it. r²SCAN at 500 eV (PAW, Γ point, dipole correction) then relaxed it for up to 12 steps, towards 0.12 eV/Å. Atoms tagged 0 stayed where the potentials put them, and those tagged 2 moved as one body. The undoped stacks' and crystalline oxides' values were calculated beforehand in the DFT code, with the same PAW files. A threshold shift is the vacuum step of a blank, which is the same stack with a layer of HfO₂, less this stack's. In trials with Tc alone, no chain of bonds joined the silica to the hafnia in 8 of 11 cells. The shift of such a cell is that of two separate faces with the oxide between them, and not of a bonded gate stack.", "check_against_measurements": "This method missed its check: for six elements, differences between mean shifts were 0.32 V off, where 0.25 was allowed and predicting no change gives 0.44. That supports a large change's direction, and not its size. The other quantities are unchecked. No measured shift was compared for Tc.", "limits": "There is no silicon channel, gate metal or fixed charge, and the layer was put at the interface by hand. The potentials have no explicit long-range electrostatics. PET-MAD's energies favour large dipoles more than r²SCAN's do, so it probably exaggerates differences between layers. The slab's free faces can set its gap. The melt's height is fixed by an assumed volume for each oxide, which the added thickness mostly repeats.", "note": "This is one small glass. Its step scatters from glass to glass by 0.6 to 1.2 V, depending on the layer, so only the mean of many is a prediction. A state's shares are as the DFT code divides it among the atoms, and another division would give other shares.", "zero_of_the_shifts": "The blank only adds HfO₂ to HfO₂, which should shift nothing, yet its vacuum step lies 0.26 ± 0.05 V from that of the stack with no layer, for an unknown cause. So the zero of these shifts is unsure by about that much, and those from the blank were mostly more negative than the measured ones.", "threshold_shift_of_all_cells_V": {"mean": -0.511, "standard_error": 0.071, "cells": 113, "mean_from_the_stack_with_no_layer": -0.247}, "r2SCAN": {"vacuum_step_hafnia_less_silica_eV": -1.024, "slab_gap_eV": 1.176, "highest_filled_state_shares": {"O": 0.96, "Si": 0.0, "Hf": 0.03, "La": 0.01, "Tc": 0.0}, "lowest_empty_state_shares": {"O": 0.5, "Si": 0.0, "Hf": 0.01, "La": 0.02, "Tc": 0.48}, "threshold_shift_V": -0.03, "largest_force_left_eV_per_angstrom": 0.563, "dopants": {"La": {"effective_coordination_number": 5.05, "oxygen_bond_angstrom": 2.396, "share_of_its_oxygens_on_Si": 0.29, "share_of_its_oxygens_on_Hf": 0.58}, "Tc": {"effective_coordination_number": 3.98, "oxygen_bond_angstrom": 1.717, "share_of_its_oxygens_on_Si": 0.0, "share_of_its_oxygens_on_Hf": 0.25}}, "Si_O_Si_bridges": 44, "oxygens_on_one_Si": 8, "O_O_bonds": 0}, "structure_from_the_learned_potentials": {"cell_angstrom": [10.5, 10.5, 30.0], "elements": "O Si O O O Si Si Si Si O O Si O O Si O O Si O O O Si O O O O O Si Si Si O O O O O Si O Si O Si O O O Si Si O O O Si Si O O Si O Si O O O O O O Si O O Si O O O O O O Si Hf O O Hf O Hf O Hf O O Hf O Hf O O O O O Hf Hf Hf O O Hf O O O Hf O Hf O Hf O O O O Hf Hf Hf Hf O Hf O O O Hf O O O O O Hf O Hf O O O O Hf O O O O Hf O O O O O Hf O O La La La La O O O O Tc O O O Tc O O O O La O O O O La O", "tags": "000101101000011110101101111000110100010111000001100111101000011001010111222211211122221111112221221122221111221112222112212122111112211121222211111111111111111111111111", "positions_angstrom": [[9.705, 2.914, 5.218], [5.353, 4.503, 6.629], [2.316, 9.972, 5.743], [5.321, 1.737, 12.164], [0.91, 6.389, 7.559], [9.216, 6.175, 12.08], [2.733, 9.795, 11.541], [0.956, 6.766, 5.96], [1.616, 7.09, 11.54], [6.154, 0.969, 7.824], [7.594, 1.298, 5.656], [10.492, 2.656, 8.368], [0.578, 3.699, 7.273], [6.715, 8.281, 10.502], [4.89, 2.548, 10.881], [1.447, 7.246, 9.932], [2.453, 9.993, 9.944], [9.18, 1.547, 5.995], [5.788, 10.377, 9.904], [6.654, 5.392, 6.25], [1.26, 3.793, 11.603], [2.001, 6.973, 17.991], [1.204, 1.643, 8.746], [1.629, 6.981, 16.422], [8.567, 6.746, 13.441], [3.875, 3.73, 11.276], [9.181, 4.508, 11.965], [7.882, 5.614, 7.255], [3.874, 9.891, 6.28], [2.011, 6.292, 8.744], [0.285, 6.564, 12.268], [6.324, 5.965, 10.008], [5.508, 2.968, 6.112], [2.746, 5.957, 11.763], [10.183, 0.298, 5.645], [0.75, 9.684, 6.208], [4.953, 0.424, 5.577], [7.455, 7.098, 9.686], [9.308, 1.839, 7.593], [2.555, 4.544, 10.997], [10.48, 10.477, 10.383], [6.285, 3.295, 10.371], [0.666, 5.363, 5.136], [6.073, 1.426, 6.259], [3.725, 6.947, 6.442], [9.153, 5.271, 6.41], [5.13, 4.514, 8.25], [2.267, 4.837, 9.416], [10.226, 3.444, 11.298], [10.303, 4.247, 5.952], [4.221, 5.457, 5.984], [9.948, 3.358, 9.712], [1.114, 0.056, 9.188], [1.362, 3.005, 16.363], [6.327, 4.514, 9.33], [3.804, 10.355, 7.844], [9.932, 1.995, 11.997], [2.442, 7.147, 5.506], [4.506, 8.368, 6.205], [0.769, 9.697, 7.842], [0.193, 8.203, 5.742], [5.884, 9.507, 11.221], [6.823, 10.046, 12.396], [7.91, 7.113, 7.906], [4.909, 0.551, 8.793], [1.807, 0.498, 12.212], [7.689, 4.542, 8.476], [4.227, 1.803, 9.589], [3.37, 6.848, 8.038], [4.315, 9.451, 11.755], [8.765, 6.747, 10.605], [0.151, 0.457, 11.964], [0.963, 6.508, 24.425], [0.955, 2.505, 22.857], [0.963, 5.031, 23.041], [4.461, 1.254, 24.438], [2.545, 0.396, 16.976], [0.863, 8.404, 20.593], [2.712, 5.357, 24.857], [0.82, 1.457, 20.856], [6.292, 4.099, 13.671], [0.786, 7.905, 18.636], [6.21, 3.917, 23.331], [6.213, 0.105, 24.864], [0.959, 1.25, 24.437], [7.959, 10.284, 23.043], [6.23, 9.161, 21.211], [4.015, 3.943, 15.365], [2.754, 8.626, 21.142], [9.798, 3.767, 21.218], [4.517, 1.096, 20.864], [7.243, 4.67, 17.842], [7.961, 6.506, 24.428], [4.458, 7.754, 22.85], [0.961, 10.286, 23.036], [0.99, 4.649, 20.278], [2.71, 2.547, 24.812], [7.956, 2.507, 22.852], [0.803, 10.275, 19.718], [7.916, 10.139, 20.356], [6.213, 7.796, 24.805], [7.96, 1.255, 24.436], [4.462, 10.282, 23.048], [2.711, 3.915, 23.336], [9.22, 1.196, 20.7], [7.66, 2.754, 18.666], [4.342, 10.268, 19.442], [5.853, 8.336, 18.481], [6.211, 9.168, 23.333], [9.71, 9.171, 23.322], [4.662, 4.613, 20.297], [7.62, 8.337, 17.54], [2.628, 0.998, 21.427], [4.462, 6.501, 24.432], [2.705, 7.799, 24.802], [9.703, 2.551, 24.814], [7.957, 7.756, 22.843], [7.408, 1.473, 16.925], [6.193, 3.804, 21.265], [9.712, 5.362, 24.855], [4.46, 5.03, 23.042], [2.728, 4.452, 21.19], [9.711, 7.802, 24.792], [4.633, 8.276, 20.174], [4.458, 2.503, 22.852], [2.71, 9.168, 23.328], [7.918, 5.119, 19.79], [8.196, 6.417, 17.228], [6.645, 1.202, 20.729], [7.826, 3.401, 16.314], [8.399, 6.698, 20.864], [9.712, 0.107, 24.853], [6.211, 5.355, 24.856], [5.275, 6.447, 20.524], [1.144, 2.807, 19.469], [7.953, 2.88, 20.626], [2.706, 0.105, 24.856], [6.534, 8.907, 15.966], [7.96, 5.034, 23.04], [0.963, 7.756, 22.839], [6.208, 2.548, 24.806], [9.709, 3.919, 23.336], [3.355, 7.75, 18.412], [9.572, 9.067, 21.3], [4.475, 9.509, 17.041], [7.388, 1.946, 13.015], [8.011, 9.108, 14.129], [9.983, 6.504, 15.692], [6.125, 5.582, 16.064], [9.996, 4.53, 17.493], [9.797, 10.178, 13.046], [9.694, 1.568, 16.778], [10.155, 3.241, 16.34], [7.612, 0.916, 14.979], [8.006, 10.36, 18.269], [9.951, 3.957, 14.796], [5.24, 4.982, 14.721], [4.594, 6.319, 13.937], [4.152, 2.624, 19.721], [2.007, 8.49, 12.176], [8.193, 8.075, 19.556], [3.542, 2.521, 17.522], [5.32, 4.53, 18.379], [10.367, 6.442, 20.693], [1.95, 5.516, 18.73], [5.451, 1.292, 16.994], [0.52, 10.08, 17.428], [9.368, 8.654, 16.219]]}, "structure_after_r2SCAN": {"cell_angstrom": [10.5, 10.5, 30.0], "elements": "O Si O O O Si Si Si Si O O Si O O Si O O Si O O O Si O O O O O Si Si Si O O O O O Si O Si O Si O O O Si Si O O O Si Si O O Si O Si O O O O O O Si O O Si O O O O O O Si Hf O O Hf O Hf O Hf O O Hf O Hf O O O O O Hf Hf Hf O O Hf O O O Hf O Hf O Hf O O O O Hf Hf Hf Hf O Hf O O O Hf O O O O O Hf O Hf O O O O Hf O O O O Hf O O O O O Hf O O La La La La O O O O Tc O O O Tc O O O O La O O O O La O", "tags": "000101101000011110101101111000110100010111000001100111101000011001010111222211211122221111112221221122221111221112222112212122111112211121222211111111111111111111111111", "positions_angstrom": [[9.705, 2.914, 5.218], [5.353, 4.503, 6.629], [2.316, 9.972, 5.743], [5.307, 1.868, 12.296], [0.91, 6.389, 7.559], [9.234, 6.012, 11.898], [2.841, 9.769, 11.513], [0.956, 6.766, 5.96], [1.612, 7.084, 11.529], [6.154, 0.969, 7.824], [7.594, 1.298, 5.656], [10.492, 2.656, 8.368], [0.578, 3.699, 7.273], [6.981, 8.272, 10.636], [4.952, 2.603, 10.956], [1.462, 7.254, 9.926], [2.522, 9.98, 9.922], [9.18, 1.547, 5.995], [5.69, 10.019, 9.67], [6.654, 5.392, 6.25], [1.329, 3.634, 11.577], [1.985, 6.109, 17.466], [1.204, 1.643, 8.746], [1.57, 6.045, 15.911], [8.424, 6.465, 13.191], [3.922, 3.796, 11.206], [9.298, 4.368, 11.953], [7.882, 5.614, 7.255], [3.874, 9.891, 6.28], [2.011, 6.292, 8.744], [0.236, 6.591, 12.215], [6.287, 6.042, 9.944], [5.508, 2.968, 6.112], [2.67, 5.895, 11.781], [10.183, 0.298, 5.645], [0.75, 9.684, 6.208], [4.953, 0.424, 5.577], [7.5, 7.093, 9.64], [9.308, 1.839, 7.593], [2.541, 4.506, 10.97], [10.558, 10.394, 10.369], [6.316, 3.348, 10.392], [0.666, 5.363, 5.136], [6.073, 1.426, 6.259], [3.725, 6.947, 6.442], [9.153, 5.271, 6.41], [5.13, 4.514, 8.25], [2.223, 4.829, 9.405], [10.294, 3.268, 11.297], [10.303, 4.247, 5.952], [4.221, 5.457, 5.984], [9.948, 3.304, 9.725], [1.166, 0.044, 9.176], [1.456, 2.446, 15.844], [6.322, 4.553, 9.332], [3.804, 10.355, 7.844], [10.004, 1.838, 12.0], [2.442, 7.147, 5.506], [4.506, 8.368, 6.205], [0.769, 9.697, 7.842], [0.193, 8.203, 5.742], [5.99, 9.518, 11.126], [6.931, 10.262, 12.165], [7.91, 7.113, 7.906], [4.909, 0.551, 8.793], [1.917, 0.462, 12.19], [7.689, 4.542, 8.476], [4.336, 1.738, 9.713], [3.37, 6.848, 8.038], [4.434, 9.476, 11.757], [8.824, 6.537, 10.42], [0.262, 0.337, 11.948], [0.928, 5.603, 23.929], [0.919, 1.601, 22.361], [0.927, 4.126, 22.545], [4.426, 0.349, 23.942], [2.497, -0.364, 16.493], [0.838, 7.539, 20.083], [2.677, 4.453, 24.361], [0.781, 0.624, 20.362], [6.151, 4.339, 13.509], [0.813, 7.086, 18.121], [6.175, 3.012, 22.835], [6.178, -0.799, 24.368], [0.924, 0.346, 23.941], [7.924, 9.38, 22.547], [6.211, 8.257, 20.697], [3.932, 3.458, 15.03], [2.728, 7.712, 20.615], [9.785, 2.865, 20.708], [4.453, 0.208, 20.392], [7.104, 3.975, 17.418], [7.926, 5.602, 23.932], [4.422, 6.85, 22.354], [0.926, 9.381, 22.54], [0.94, 3.807, 19.77], [2.674, 1.643, 24.316], [7.921, 1.603, 22.356], [0.733, 9.42, 19.266], [7.879, 9.276, 19.856], [6.178, 6.892, 24.309], [7.925, 0.351, 23.94], [4.427, 9.377, 22.553], [2.676, 3.011, 22.84], [9.18, 0.314, 20.238], [7.718, 2.047, 18.186], [4.265, 9.415, 18.955], [5.827, 7.598, 17.937], [6.175, 8.264, 22.837], [9.675, 8.267, 22.826], [4.598, 3.745, 19.889], [7.574, 7.599, 16.977], [2.565, 0.096, 20.958], [4.426, 5.597, 23.936], [2.669, 6.895, 24.307], [9.668, 1.647, 24.318], [7.921, 6.852, 22.347], [7.289, 0.757, 16.617], [6.176, 2.946, 20.776], [9.677, 4.458, 24.359], [4.425, 4.126, 22.546], [2.654, 3.595, 20.716], [9.676, 6.898, 24.297], [4.588, 7.422, 19.598], [4.422, 1.599, 22.356], [2.674, 8.263, 22.832], [7.868, 4.382, 19.313], [8.133, 5.648, 16.648], [6.605, 0.344, 20.169], [7.334, 2.742, 15.818], [8.392, 5.958, 20.346], [9.677, -0.797, 24.357], [6.176, 4.451, 24.36], [5.22, 5.588, 19.95], [1.116, 1.95, 18.938], [7.923, 2.011, 20.16], [2.671, -0.799, 24.36], [6.536, 8.308, 15.418], [7.925, 4.13, 22.544], [0.928, 6.852, 22.343], [6.173, 1.644, 24.311], [9.674, 3.014, 22.84], [3.36, 6.879, 17.83], [9.504, 8.125, 20.801], [4.408, 8.697, 16.448], [7.345, 2.035, 13.26], [8.089, 8.855, 13.676], [9.9, 5.836, 15.171], [5.739, 5.247, 16.129], [9.929, 3.768, 17.16], [10.051, 9.917, 13.004], [9.715, 0.966, 16.444], [10.278, 2.553, 16.009], [7.748, 0.406, 14.73], [8.003, 9.604, 17.78], [9.73, 3.154, 14.494], [4.947, 4.819, 14.659], [4.112, 6.202, 14.165], [4.075, 1.766, 19.311], [2.14, 8.446, 12.154], [8.188, 7.275, 18.968], [3.531, 1.741, 17.092], [5.22, 3.591, 17.976], [10.351, 5.59, 20.155], [1.934, 4.673, 18.25], [5.368, 0.476, 16.577], [0.494, 9.316, 16.972], [9.351, 7.969, 15.751]]}, "run_times": ["melt and quench of 2 cells with the learned potential PET-MAD, 64 runs (168 atoms): 2,134 to 11,784 s each on 4 vCPUs (AMD EPYC, Intel Xeon).", "r²SCAN relaxation, 128 runs (168 atoms): 155 to 1,141 s each on 16 vCPUs (AMD EPYC, Intel Xeon).", "HSE06 single point, 4 runs (168 atoms): 984 to 2,833 s each on 16 vCPUs (AMD EPYC, Intel Xeon)."]}